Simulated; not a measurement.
{"formula": "SrAu4Ge3", "space_group": "P4/mmm", "property": "Bader charges", "method": {"name": "r²SCAN, with Bader's analysis of the density", "program": "our DFT code", "known_error": "In our tests on over 100 crystals, our DFT code's and VASP's mean charges of an element differed by 0.01 e in the median, and by about 0.3 e at most, in perchlorates, where our DFT code's match a calculation with all the electrons."}, "notes": ["Sites are numbered by element in the order of the structure's list, and are given only where an element's atoms differ by 0.05 e or more.", "A Bader charge is not an oxidation state: in a salt it's usually smaller, and in an alloy it also counts how the atoms share the space.", "Our own script averages the atoms' charges, and gives any maximum of the density on a bond between two like atoms of a non-metal or metalloid to those atoms.", "Electrons between the atoms, as in an electride, count as an atom's unless the density has a maximum there.", "The values leave out spin–orbit coupling."], "structure": {"cell": {"a": 4.573, "c": 7.94}, "sites": [["Sr", "1a", 0, 0, 0], ["Au", "4i", 0, 0.5, 0.3131], ["Ge", "1b", 0, 0, 0.5], ["Ge", "2h", 0.5, 0.5, 0.1595]], "relaxed_in": "r²SCAN", "starting_structure": "a calculated one from the Alexandria database"}, "values": {"mean_charges_e": {"Sr": 1.46, "Au": -0.52, "Ge": 0.21}, "charges_of_unlike_sites_e": {"Ge1": 0.45, "Ge2": 0.08}, "mean_basin_volumes_Å3": {"Sr": 18.4, "Au": 23.6, "Ge": 17.7}}, "ground_state": {"method": "r²SCAN", "program": "our DFT code", "energy_above_hull_meV_per_atom": 64, "magnetic_order": "none"}, "run_times": {"this_property": ["Our DFT code, r²SCAN single point with Bader charges (8 atoms, 512 k-points): 18 s on 4 vCPUs (AMD EPYC)."]}}